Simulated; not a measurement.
{"formula": "YPdSb", "space_group": "F-43m", "property": "point defect", "of": {"defect": "As on Sb's site"}, "method": {"name": "r²SCAN supercell at one k-point, searched from several starting structures in PBEsol, corrected for its size, and set against HSE06's band edges", "program": "VASP 6.6.1, with our DFT code for the band edges and the permittivity, and pydefect 0.10.1 for the correction"}, "notes": ["An electron that might trap itself beside it wasn't sought. Only the nearest neighbours are listed, so longer bonds may be left out."], "caution": "The crystal's structure or ground state is in some doubt; see the notes after the results.", "values": {"host_band_gap_eV": 0.43, "stable_charges": [0], "transition_levels": [], "formation_energy_with_fermi_level_at_valence_band_top_eV": {"0": 0.42}, "formation_energy_with_fermi_level_in_mid_gap_eV": 0.42, "growth_for_these_energies": {"favours_the_defect": "most", "chemical_potentials_from_elements_at_0_K_eV": {"As": -1.02, "Sb": -0.8}, "in_equilibrium_with": ["solid YAs from the Materials Project", "solid Pd₈Sb₃ from the Materials Project", "solid Y₃Pd₁₃Sb₂ from our own calculations"]}}, "structure": {"cell": {"a": 6.575}, "sites": [["Y", "4a", 0, 0, 0], ["Pd", "4c", 0.25, 0.25, 0.25], ["Sb", "4b", 0.5, 0.5, 0.5]], "relaxed_in": "r²SCAN", "starting_structure": "a calculated one from the Materials Project"}, "ground_state": {"method": "r²SCAN", "program": "our DFT code", "energy_above_hull_meV_per_atom": 0, "magnetic_order": "none"}, "notes_on_the_results": {"notes": ["Charges from +2 to −2 were calculated, in a supercell of 48 atoms whose images lie 11.4 Å apart. There, at one mean-value k-point, away from Γ, VASP relaxed 15 defect structures with PBEsol, and then, with r²SCAN, the best at each charge that the defect held. A relaxation stops, often at its first step in the second functional, once it is predicted to gain under 4 meV more in the first or 8 meV in the second, and that gain is counted. One that runs out of steps may have up to 50 meV left. The size correction (after Kumagai and Oba) uses a static permittivity of 18.0.", "Aligned by the mean electrostatic potential, HSE06's valence-band top lies 0.12 eV below r²SCAN's, and its conduction-band bottom 0.01 eV above r²SCAN's, whose gap is 0.30 eV with the supercell's settings. These values leave out spin–orbit coupling, which narrows the ground state's gap by 0.08 eV. Unless it is said below, a deep level stays put while those edges move, so its depth changes by that edge's shift.", "The defect is neutral at every Fermi level, with no level in the gap.", "At a charge of 0, it has 4 Pd at 2.83 Å and 6 Y at 3.24 Å, where Sb had 4 Pd at 2.85 Å and 6 Y at 3.29 Å.", "The remaining notes are on the crystal's structure and ground state.", "Without spin–orbit coupling, a narrow gap in r²SCAN of a compound of Sb, Te, Hg or Tl can be too wide as well as too narrow."], "on_the_method": {"known_error": "This sort of defect wasn't checked systematically, but donors' levels deeper than 0.1 eV were 0.4 eV from measured ones on average, and anion vacancies' 0.6 eV; formation energies were 0.5 eV off for Schottky and Frenkel pairs, nearly all in halides, and a like calculation of neutral oxygen vacancies was 0.8 eV off."}}, "run_times": {"this_property": ["Our DFT code, r²SCAN single point (3 atoms, 5×5×5 k-mesh): 2 s on 4 vCPUs (AMD EPYC 9R45).", "Our DFT code, HSE06 single point with band energies (3 atoms, 6×6×6 k-mesh, bands at 1 k-point): 12 s on 16 vCPUs (AMD EPYC).", "Our DFT code, r²SCAN single point with band energies (3 atoms, 7×7×7 k-mesh, bands at 4 k-points): 3 s on 4 vCPUs (AMD EPYC).", "Our DFT code, r²SCAN DFPT Γ-point phonons, permittivity and Born charges with their ground state (3 atoms, 7×7×7 k-mesh, further k-points of its own for the field's response): 26 s on 4 vCPUs (AMD EPYC).", "pydefect, finite-size charge corrections, 12 runs: 2 s each on 4 vCPUs (Intel Xeon), summing to 24 s.", "Its runs, timed or not, include those on the perfect crystal, and any on an element, but not those behind its hull of competing phases."]}}